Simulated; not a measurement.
{"series": "recombinative desorption, as the crystal changes (reaction: Cl* + H* → HCl(g); face: (001)-2×1; cover of the other sites: H; site: facing atoms of two dimer rows)", "what_changes": "the crystal", "about": "These values are gathered from the members' own records, and the series may have further members that aren't given here. A pair of members is compared in the methods that have both. The methods disagree on it if two put it in opposite orders, each by more than any stated margin, and it's otherwise too close to tell if one is within that margin. Signs are counted likewise. A percentage is null where the mean size is within the margin. Agreement between methods doesn't show that they're right.", "quantities": [{"quantity": "the reaction energy, in eV", "methods_and_checks": ["Plane-wave PAW DFT on slabs in the DFT code, with no zero-point terms. A learned potential proposed the structures, r²SCAN+rVV10 converged them, and any other method is a single point on those. This sort of step missed our check against measurements. Against 6 measured barriers to the desorption of H₂ from Si, Ge and diamond, and of HCl and HBr from Ge, with zero-point terms added and the lowest of our mechanisms for each, r²SCAN+rVV10 was off by 0.33 eV on average (15% of their mean size), and too high in 4. On the same structures the error was 0.34 eV (15%) in HSE06-D3(BJ), 0.43 eV (19%) in rev-vdW-DF2, 0.49 eV (21%) in RPBE. Of 8 differences over 0.3 eV between those cases, r²SCAN+rVV10 had the right sign in 8, and was off by 0.63 eV (39%) on average. Most of the references rest on desorption peaks with an assumed prefactor, and are uncertain by about 15%. The largest misses, on diamond, are each for one mechanism. RPBE has no dispersion term, so can put a state that dispersion binds, as it does a large adsorbed molecule, far too high. The methods' agreement is therefore also counted without it."], "members": [{"member": "Ge, at facing atoms of two dimer rows (Ge–Cl and Ge–H)", "note": "Its own record lists a doubt.", "r²SCAN+rVV10": 2.39, "HSE06-D3(BJ)": 2.43, "rev-vdW-DF2": 2.19, "RPBE": 1.89}, {"member": "Si, at facing atoms of two dimer rows (Si–Cl and Si–H)", "note": "Its own record lists a doubt.", "r²SCAN+rVV10": 3.19, "HSE06-D3(BJ)": 3.18, "rev-vdW-DF2": 3.15, "RPBE": 2.8, "ωB97M-V": 3.54}], "agreement": {"margin": 0.03, "all methods but RPBE": {"on_each_member's_sign": {"agree": 2, "disagree": 0}, "on_each_pair's_order": {"agree": 1, "disagree": 0}}, "all methods": {"on_each_member's_sign": {"agree": 2, "disagree": 0}, "on_each_pair's_order": {"agree": 1, "disagree": 0}}, "HSE06-D3(BJ) against r²SCAN+rVV10": {"on_each_member's_sign": {"agree": 2, "disagree": 0}, "on_each_pair's_order": {"agree": 1, "disagree": 0}, "mean_difference": 0.015, "mean_absolute_difference_as_percent_of_the_mean_size": 0.9, "mean_absolute_difference_in_changes_between_members_as_percent_of_their_mean_size": 6.2}, "rev-vdW-DF2 against r²SCAN+rVV10": {"on_each_member's_sign": {"agree": 2, "disagree": 0}, "on_each_pair's_order": {"agree": 1, "disagree": 0}, "mean_difference": -0.12, "mean_absolute_difference_as_percent_of_the_mean_size": 4.3, "mean_absolute_difference_in_changes_between_members_as_percent_of_their_mean_size": 20.0}, "RPBE against r²SCAN+rVV10": {"on_each_member's_sign": {"agree": 2, "disagree": 0}, "on_each_pair's_order": {"agree": 1, "disagree": 0}, "mean_difference": -0.445, "mean_absolute_difference_as_percent_of_the_mean_size": 15.9, "mean_absolute_difference_in_changes_between_members_as_percent_of_their_mean_size": 13.8}}}]}